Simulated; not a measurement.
{"formula": "Ba2SrTi3O9", "space_group": "Cmm2", "property": "electronic permittivity and Born charges", "method": {"name": "HSE06 perturbation theory, with the ions held, on the structure from r²SCAN", "program": "dft", "known_error": "In our tests of HSE06 on 19 crystals without moments, the electronic permittivity was typically 2% from the measured one, and at worst 35% too low."}, "notes": ["The indices and the reflectance, at normal incidence, hold well below the gap and above the vibrations, and the polarisability is by Clausius and Mossotti's relation. A single permittivity is a mean over directions, and the single index and the reflectance follow from the mean electronic permittivity. The principal indices are listed lowest first, and the birefringence is their spread.", "Tensors have x along a and y in the plane of a and b, and a Born tensor is that of the atom at its site's listed position, with a row for each direction of the field. An element's sites are numbered in the structure's order.", "The remaining notes are on the crystal's structure and ground state.", "The gap in r²SCAN is typically 20 to 30% too narrow, by our tests."], "caution": "Some of these results are doubtful; see the notes after them.", "values": {"electronic_permittivity": 5.01, "refractive_index": 2.24, "principal_refractive_indices": [2.185, 2.265, 2.267], "birefringence": 0.082, "reflectance_below_the_gap": 0.146, "electronic_polarisability_Å3_per_formula_unit": 25.8, "electronic_permittivity_tensor": [[5.14, 0, 0], [0, 5.13, 0], [0, 0, 4.77]], "born_charges_e": [{"site": "Ba", "mean": 2.74, "tensor": [[2.73, 0, 0], [0, 2.67, 0], [0, 0, 2.82]]}, {"site": "Sr", "mean": 2.58, "tensor": [[2.52, 0, 0], [0, 2.61, 0], [0, 0, 2.6]]}, {"site": "Ti1", "mean": 6.39, "tensor": [[6.74, 0, 0], [0, 6.75, 0], [0, 0, 5.69]]}, {"site": "Ti2", "mean": 6.33, "tensor": [[6.65, 0, 0], [0, 6.62, 0.09], [0, 0.03, 5.74]]}, {"site": "O1", "mean": -2.82, "tensor": [[-1.78, 0, 0], [0, -2.06, 0], [0, 0, -4.62]]}, {"site": "O2", "mean": -3.09, "tensor": [[-3.62, -1.57, 0], [-1.55, -3.67, 0], [0, 0, -1.99]]}, {"site": "O3", "mean": -2.84, "tensor": [[-2.01, 0, 0], [0, -1.86, -0.02], [0, 0.02, -4.65]]}, {"site": "O4", "mean": -3.11, "tensor": [[-3.74, 1.72, 0], [1.74, -3.7, 0], [0, -0.01, -1.88]]}]}, "structure": {"cell": {"a": 5.593, "b": 16.755, "c": 4.038}, "sites": [["Ba", "4e", 0, 0.333, 0], ["Sr", "2a", 0, 0, 0.0118], ["Ti", "2b", 0, 0.5, 0.5161], ["Ti", "4e", 0, 0.1647, 0.5159], ["O", "2b", 0, 0.5, 0.971], ["O", "4c", 0.25, 0.25, 0.4844], ["O", "4e", 0, 0.1629, 0.9717], ["O", "8f", 0.2469, 0.0817, 0.4788]], "relaxed_in": "r²SCAN", "starting_structure": "a calculated one from the Materials Project"}, "ground_state": {"method": "r²SCAN", "program": "dft", "energy_above_hull_meV_per_atom": 6, "magnetic_order": "none"}, "notes_on_the_results": {"notes": ["The structure's stability wasn't tested in HSE06. In r²SCAN a vibration at Γ is imaginary, at 112i cm⁻¹."]}, "run_times": {"this_property": ["HSE06 single point (15 atoms, 32 k-points): 17 s on 16 vCPUs (Intel Xeon).", "HSE06 DFPT permittivity and Born charges with their ground state (15 atoms, 32 k-points, further k-points of its own for the field's response): 2.4 min on 16 vCPUs (Intel Xeon).", "Together these used 43 vCPU-minutes."]}}